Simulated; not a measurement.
{"formula": "NaBaMnCl6", "space_group": "C2", "property": "refractive index and optical absorption", "method": {"name": "r²SCAN+U+rVV10 by independent particles, moved to HSE06's gap, without excitons, local fields, phonons or spin–orbit coupling", "program": "dft", "known_error": "We have no test on magnets, and in our tests on 54 other crystals with direct gaps over 1.2 eV, it missed the refractive index measured below the gap by 3% on average."}, "notes": ["The onsets share the error of HSE06's gap. In our tests on 44 magnetic insulators of 3d metals, HSE06 missed the measured gap, mostly an edge of absorption, by 0.7 eV on average, and was usually too wide.", "Coordinates of k are in the reciprocal axes of the conventional cell.", "The remaining notes are on the crystal's structure and ground state.", "In our tests on five chlorides and bromides, the gap in r²SCAN with a U was up to 1.5 eV too narrow.", "r²SCAN+U+rVV10 can choose the wrong magnetic order, or give one to a crystal that really has none."], "caution": "Some of these results are doubtful; see the notes after them.", "structure": {"cell": {"a": 7.008, "b": 11.002, "c": 6.499, "beta": 92.91}, "sites": [["Na", "2a", 0, 0, 0], ["Ba", "2b", 0, 0.3153, 0.5], ["Mn", "2a", 0, 0.6477, 0], ["Cl", "4c", 0.1393, 0.7985, 0.2057], ["Cl", "4c", 0.1639, 0.5025, 0.1978], ["Cl", "4c", 0.2213, 0.1369, 0.2525]], "relaxed_in": "r²SCAN+U+rVV10 (U = 1.7 eV on Mn)", "starting_structure": "a calculated one from the Alexandria database"}, "values": {"refractive_index_at_long_wavelengths": 1.8, "electronic_permittivity": 3.23, "refractive_index_at_589_nm": 1.73, "refractive_index_at_589_nm_by_polarisation": {"at 33° from c": 1.57, "along b": 1.73, "at 36° from a": 1.88}, "birefringence_at_long_wavelengths": 0.161, "birefringence_at_589_nm": 0.307, "abbe_number": null, "onset_of_direct_absorption_at_1_per_μm_eV": 1.97, "onset_above_band_gap_eV": 0.05, "onset_of_direct_absorption_at_10_per_μm_eV": 3.49, "direct_absorption_at_589_nm_per_μm": 5.0, "efficiency_of_an_ideal_solar_cell_0.5_μm_thick_by_direct_absorption_percent": 15.8}, "ground_state": {"method": "r²SCAN+U+rVV10", "program": "dft", "energy_above_hull_meV_per_atom": 69, "magnetic_order": "ferromagnetic", "kind_of_order_is_decided_in_this_method": false}, "notes_on_the_results": {"notes": ["Every transition is moved up by 1.09 eV, which makes the least direct gap 1.94 eV, as in HSE06. That is also its band gap, to within 0.02 eV.", "The transition across r²SCAN+U+rVV10's least direct gap, at a point near k = (0, 0.75, 0.5), is forbidden or nearly so: its Kane energy 2|p|²/m is under 0.01 eV. The first transition at that point whose mean Kane energy is 1 eV or more lies 2.72 eV higher.", "The polarisations' onsets lie close together: their spread, from where one reaches 1 per μm to where all do, is 0.05 eV.", "Up to 9 eV, the mean ε₂, smoothed by 0.1 eV, has 6 peaks, of which the lowest in energy and the most prominent are 0.60 at 2.1 eV, 1.2 at 2.7 eV, 3.2 at 4.9 eV and 1.7 at 6.2 eV.", "Light of 589 nm lies above the direct gap, so the index there is the real part of a complex one, which we haven't tested and which can change fast with the wavelength. The mean index rises by 0.2166 from 656 to 486 nm, for an Abbe number of 3.3, which doesn't count, since the crystal absorbs at or near those wavelengths.", "Sunlight (AM1.5G) offers 16.4 mA/cm² above the band gap of 1.92 eV, of which a film 500 nm thick on a mirror, with no reflection at its front, absorbs 10.7. With only the radiative loss of a perfect absorber with that gap, a film's efficiency would be 15.8%. That is as uncertain as the absorption near the edge.", "The shift exceeds the gap that it corrects, so the strength of the absorption near the edge is uncertain. Where that absorption is strong, the index is uncertain too, even at long wavelengths. In a magnet one shift for all transitions is crude, and those within an ion's own shell, which colour many such crystals, are missing.", "The remaining notes are on the crystal's structure and ground state.", "The magnetic order is undecided, since the lowest states are too close to rank with confidence.", "The gap depends on the order: in r²SCAN+U+rVV10 and on the same k-points, another state, with opposed spins and no net moment, has a gap that is 0.08 eV wider."]}, "run_times": {"this_property": ["HSE06 single point with band energies (9 atoms, 36 k-points, bands at 7 k-points, spin-polarised): 54 s on 16 vCPUs (Intel Xeon).", "r²SCAN+U+rVV10 single point with independent-particle optics (9 atoms, 192 k-points, 96-point k-mesh for the optics, 95 bands, k·p interpolation between the k-points, spin-polarised): 2.0 min on 16 vCPUs (Intel Xeon).", "r²SCAN+U+rVV10 single point with independent-particle optics (9 atoms, 192 k-points, 1 k-point for the optics, 25 empty bands, spin-polarised): 86 s on 16 vCPUs (Intel Xeon).", "Together these used 69 vCPU-minutes."]}}